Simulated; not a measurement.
{"formula": "In", "space_group": "P4_132", "property": "optical response and colour of a metal", "method": {"name": "r²SCAN", "program": "dft", "known_error": "In our tests on 21 metals, its reflectance near 633 nm missed the measured one by 4 percentage points in the median, but by 19 to 28 in copper, TiN and AuAl₂, and in an earlier test by 38 in VN."}, "notes": ["The spectrum is that of independent particles, without local fields or spin–orbit coupling. The free electrons' damping isn't calculated, but taken as 0.1 eV. The transitions between bands are smeared by 0.1 eV, and their lifetimes, which would smooth peaks and dips, are left out.", "A reflectance is a flat surface's at normal incidence, and the colour is that of its mirror reflection in daylight. They and ε are means over polarisations. The film is free-standing and has that mean ε, and the sunlight is AM1.5G. The sphere is far smaller than the wavelength, and a value for a range is a mean over photon energy.", "The lowest plasmon is taken as the first energy at which ε₁ rises through zero with an ε₂ under 2, or under 5 if that zero is sharp. The strongest peak of energy loss can lie far higher. Over 8 eV ε₁ often grazes zero, so the plasmon can be many eV wide, and another zero could have counted. Its energy hasn't been tested against measurement."], "caution": "The crystal's structure or ground state is in some doubt; see the notes after the results.", "values": {"unscreened_plasma_energy_of_free_electrons_eV": 5.58, "lowest_plasmon_eV": 10.97, "interband_onset_eV": null, "reflectance_percent": {"450 nm": 90, "550 nm": 89, "633 nm": 89, "650 nm": 89}, "permittivity_at_633_nm": {"ε1": -40, "ε2": 17}, "interband_ε2": {"0.5 eV": 303, "0.75 eV": 153, "1 eV": 79, "1.25 eV": 49, "1.5 eV": 32, "2 eV": 16, "3 eV": 4.6, "5 eV": 1.0}, "plasmonic_quality_−ε1/ε2_at_633_nm": 2.4, "colour_CIELAB": {"L*": 96, "a*": 0, "b*": 0, "C*": 0}, "sunlight_absorbed_by_an_opaque_piece_percent": 10, "daylight_through_a_10_nm_film_percent": 14, "absorption_of_a_small_sphere_in_water_um2_per_um3": {"400 to 700 nm": 3.9, "700 to 1350 nm": 0.95}, "mean_interband_ε2_from_800_to_2500_nm": 105}, "measured": ["Measured on In (I4/mmm): plasma energy 10.9 eV (unrestricted Drude plus two-Lorentz fit)."], "structure": {"cell": {"a": 8.15}, "sites": [["In", "8c", 0.0378, 0.0378, 0.0378], ["In", "12d", 0.125, 0.1811, 0.4311]], "relaxed_in": "r²SCAN", "starting_structure": "a calculated one from the Open Quantum Materials Database"}, "ground_state": {"method": "r²SCAN", "program": "dft", "energy_above_hull_meV_per_atom": 23, "magnetic_order": "none"}, "notes_on_the_results": {"notes": ["With the transitions between bands, the lowest plasmon lies at 10.97 eV, where the mean ε₁ rises through zero and ε₂, with the free electrons' part, is 0.08.", "The mean ε₂ of the transitions between bands is already over 1 at 0.3 eV, the lowest energy that is looked at, so no onset is given. A clear window, in which it stays under 1 just above the plasmon, is looked for only where the plasmon lies under 5 eV.", "The absorption of a small sphere of it in water has no strong, clear peak between 0.5 and 5 eV, but rises to 92 μm² per μm³ by 5 eV. The sphere's plasmon needs ε₁ near −3.5 and a small ε₂.", "The remaining notes are on the crystal's structure and ground state.", "Another structure of this formula, a measured one (COD 2100456) in space group I4/mmm, lies 23 meV per atom below the crystal."]}, "run_times": {"this_property": ["r²SCAN single point with independent-particle optics (20 atoms, 108 k-points, 280 bands, k·p interpolation between the k-points): 3.2 min on 4 vCPUs (Intel Xeon)."]}}